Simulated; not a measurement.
{"step": "CO2* → CO* + O*", "covered_by": "O*, 12 in the cell, or 11.8 a nm²", "face": "Ru(0001)", "about": "Part of a network of reactions for the thermal atomic layer deposition of Ru on itself. The slab was cut from the crystal at rev-vdW-DF2's lattice (a = 2.711, c = 4.276 Å), and is 6.4 Å thick, with its lowest 50% of atoms held. In rev-vdW-DF2's tests of this slab with Cl, CO and an adatom, a finer k-mesh than the energies' moved an energy of adsorption by up to 0.01 eV (0.5%), a wider cell (where the site was the same) by 0.01 eV (0.6%), and more held layers by 0.07 eV (3.3%), where the percentages are of those energies' mean size.", "method": "Plane-wave PAW DFT in our DFT code. rev-vdW-DF2 made the structures and vibrations, from starts that learned potentials proposed, and r²SCAN+rVV10, optB88-vdW and RPBE are single points on those structures. optB88-vdW is close kin to rev-vdW-DF2, so their agreement shows little. RPBE has no dispersion, so it binds large fragments too weakly, to the slab and to each other. A star marks what is adsorbed. Energies are electronic, with no zero-point energy unless they say so. PET-MAD ran with D3 dispersion. The slab is Ru64, with its lowest 32 atoms held, in a cell of 1.02 nm² by 22.5 Å, with a dipole correction. Its k-mesh is 2×2 shifted for structures and 3×3 shifted for energies, which are extrapolated from a Gaussian smearing of 0.2 eV. Each energy had a search for lower electronic states. rev-vdW-DF2's also tested for a magnet, and the other methods have spin only where it found one. In a bond or a structure the slab's atoms are marked (s) and the layer's (l), and z is from the slab's highest atom under the layer alone. Atoms count as bonded within 1.22 times the sum of their covalent radii plus 0.1 Å, and hollows of different stacking aren't told apart. Wavenumbers are with the slab held still, so by the reduced mass the stretch of a bond to one of its atoms is too low, by up to about half where that atom is much the lighter. The layer is held still too, so the stretch of a heavy atom's bond to one of its light atoms can be several times too low. The layer's copies are spectators, and whatever the equation names is added to them. Every structure has that same count, which stay whole on the slab but are arranged anew, and its energy is taken against the layer alone, as its own search arranged it, which needn't be the lowest way. What is added can squeeze the spectators into the rest of a small cell, which can cost more than on a wide face at this coverage. Only a metal atom that is added, bare or in a complex, may bond to spectators, and not if one of its ligands is their like. Any other bond to one counts as another species, and so as another step. Whether such a layer would form, or last at a process's temperature, isn't tested here. Each reactant and product is at its lowest found, in a cell of its own with the whole layer.", "the_layer_alone_in_rev-vdW-DF2": {"copies_by_their_bonds": {"O to 3 Ru": 12}}, "search": "The learned potential PET-MAD began 18 scans and 40 guesses with the bonds half made, tried tops in 112 further arrangements of the spectators, and refined the lowest. DFT tried 2 of its lowest paths, and a lower one may exist. Moves between sites, of the spectators too, are taken to be faster than the step.", "known_errors": ["Against 15 barriers of small molecules on Ru, Rh, Ir and NiAl, derived from measurements (three are those of functionals that match molecular beams, one of them RPBE), the mean absolute error was 0.41 eV (46% of the mean size) in rev-vdW-DF2, 0.50 (55%) in r²SCAN+rVV10, 0.35 (39%) in optB88-vdW and 0.16 (18%) in RPBE. On average rev-vdW-DF2 put the 7 from the gas 0.56 eV (77%) too low, the 5 splittings on the surface 0.29 eV (31%) too low and the 3 recombinations 0.28 eV (22%) too high. In rev-vdW-DF2, 29 differences between them of over 0.2 eV (0.87 on average) were 58% off, and 86% had the right sign. So rev-vdW-DF2 missed our pass mark (0.2 eV and 25%, with differences under 50% off and 85% right in sign). RPBE met it. Trends between faces are barely tested. No measured case had a halogen, a precursor or a large ligand, or was on Mo or a silicide.", "That check is of clean faces. Among spectators only two values were checked, water's binding among O on Ru and CO's barrier to burning among O on Rh (with 0.44 of a layer, against the measured 0.5), and the mean absolute error was 0.18 eV (20% of the mean size) in rev-vdW-DF2, 0.33 (37%) in r²SCAN+rVV10, 0.18 (21%) in optB88-vdW and 0.27 (30%) in RPBE. These are too few for a pass.", "A lower arrangement may exist. A fragment that is no step's reactant has seldom had such a start.", "Of 161 random states and tops on covered faces, a search twice as long from another seed found one lower by over 0.1 eV for 29 (18%), by 1.12 eV at most, and only a higher one for 25. It found one for 1 of the 2 that had none.", "In 14 random cases with no spin in the narrower cells, VASP's r²SCAN+rVV10 gave the saddles' heights over their two ends within 0.008 eV of this program's on average (1.0% of their mean size), and 0.04 eV at worst."], "outcome": "The top is a saddle that was converged on DFT's forces, with a negative curvature along its mode. DFT relaxations from its two sides gave the structures before and after it. Those could stop at 0.05 eV/Å, so either may be a shelf and no true minimum.", "top_above_the_reactants_eV": {"covered": {"rev-vdW-DF2": 1.36, "r²SCAN+rVV10": 1.3, "optB88-vdW": 1.44, "RPBE": 1.97, "range": "0.67 eV, 44% of their mean size (0.14 eV without RPBE)"}, "clean": {"rev-vdW-DF2": 0.28, "r²SCAN+rVV10": 0.4, "optB88-vdW": 0.23, "RPBE": 0.18}}, "top_above_the_free_molecule_eV": {"covered": {"rev-vdW-DF2": 1.15, "r²SCAN+rVV10": 1.01, "optB88-vdW": 1.15, "RPBE": 2.06, "range": "1.05 eV, 78% of their mean size (0.14 eV without RPBE)", "signs": "agree"}, "clean": {"rev-vdW-DF2": -0.22, "r²SCAN+rVV10": -0.34, "optB88-vdW": -0.23, "RPBE": 0.55}}, "top_above_the_products_eV": {"covered": {"rev-vdW-DF2": 1.47, "r²SCAN+rVV10": 1.56, "optB88-vdW": 1.47, "RPBE": 1.58, "range": "0.11 eV, 7% of their mean size (0.09 eV without RPBE)"}, "clean": {"rev-vdW-DF2": 1.67, "r²SCAN+rVV10": 1.85, "optB88-vdW": 1.68, "RPBE": 1.68}}, "reaction_energy_eV": {"covered": {"rev-vdW-DF2": -0.11, "r²SCAN+rVV10": -0.26, "optB88-vdW": -0.03, "RPBE": 0.39, "range": "0.65 eV, 329% of their mean size (0.23 eV without RPBE)", "signs": "differ, but only by RPBE's"}, "clean": {"rev-vdW-DF2": -1.39, "r²SCAN+rVV10": -1.45, "optB88-vdW": -1.46, "RPBE": -1.5}}, "rise_of_the_top_from_the_clean_face_eV": {"rev-vdW-DF2": 1.37, "r²SCAN+rVV10": 1.35, "optB88-vdW": 1.37, "RPBE": 1.51, "range": "0.16 eV, 11% of their mean size (0.02 eV without RPBE)", "signs": "agree"}, "rates": {"about": "By transition-state theory, at kT/h over the highest in free energy of the top and the two sides, with no tunnelling, diffusion or count of equivalent paths. Where two fragments meet, a constant is per site, and is to be multiplied by both coverages. The adsorbate's atoms vibrate harmonically on a rigid slab, with imaginary modes and those under 50 cm⁻¹ raised to that, which understates the entropy of what is loosely bound. They leave out the layer's own vibrations and the entropy of its arrangements.", "°C": [200, 300, 400], "forward": {"rev-vdW-DF2_zero_point_change_to_the_top_eV": -0.06, "rev-vdW-DF2_prefactor_over_the_top_at_300_°C_per_s": "6.6e+10", "log10_rate_constant_per_s": {"rev-vdW-DF2": [-3.1, -0.6, 1.1], "r²SCAN+rVV10": [-2.3, 0.0, 1.6], "optB88-vdW": [-3.9, -1.3, 0.5], "RPBE": [-9.5, -6.0, -3.5], "range": [7.2, 6.0, 5.1], "range_without_RPBE": [1.6, 1.3, 1.1]}}, "backward": {"rev-vdW-DF2_zero_point_change_to_the_top_eV": -0.03, "rev-vdW-DF2_prefactor_over_the_top_at_300_°C_per_s": "4.4e+12", "log10_rate_constant_per_s": {"rev-vdW-DF2": [-2.8, -0.1, 1.8], "r²SCAN+rVV10": [-3.7, -0.8, 1.2], "optB88-vdW": [-2.8, -0.1, 1.9], "RPBE": [-3.9, -1.0, 1.0], "range": [1.1, 0.9, 0.9], "range_without_RPBE": [0.9, 0.7, 0.7]}}, "from_the_gas": {"about": "Of an ideal gas that is trapped at every collision, and then either leaves or takes this step, on 15 sites a nm². It assumes a free way to where the path begins, which may be a ready hole in the layer, so the real chance may be orders of magnitude lower.", "collisions_per_site_and_s_at_10_Pa": [12000.0, 11000.0, 10000.0], "log10_chance_per_collision_if_the_way_in_is_free": {"rev-vdW-DF2": [-15.2, -13.0, -11.5], "r²SCAN+rVV10": [-13.7, -11.8, -10.4], "optB88-vdW": [-15.2, -13.0, -11.5], "RPBE": [-24.9, -21.0, -18.3], "range": [11.2, 9.2, 7.9], "range_without_RPBE": [1.5, 1.2, 1.1]}}}, "in_rev-vdW-DF2": {"apart": {"CO2*": "it lies clear of the slab", "CO*": "C to 1 Ru", "O*": "O to 3 Ru"}, "along_the_path": {"before": {"eV_against_the_top_on_the_structures_mesh": -0.26, "parting_O1–C2_Å": 1.38, "bonded": "O to 2 Ru; C to 1 Ru"}, "top": {"eV_against_the_top_on_the_structures_mesh": 0.0, "parting_O1–C2_Å": 1.84, "bonded": "O to 2 Ru; C to 1 Ru"}, "after": {"eV_against_the_top_on_the_structures_mesh": -1.02, "parting_O1–C2_Å": 3.08, "bonded": "O to 3 Ru; C to 1 Ru"}}, "at_the_top": {"bonds_to_the_slab_Å": {"O1–Ru(s)": [2.02, 2.03], "C2–Ru(s)": [2.02]}, "own_bonds_Å": {"C2–O3": 1.16}, "bader_charge_e": -0.73, "bader_charges_e": {"O1": -0.73, "C2": 1.06, "O3": -1.06}, "work_function_eV": {"the_layer_alone": 6.48, "with_it": 6.76}, "wavenumbers_cm-1": "348i 63 140 284 347 417 447 605 1947", "to_the_nearest_spectators_Å": ["O1–O(l) 2.79", "O1–O(l) 2.80", "C2–O(l) 3.26"], "structure_Å": "O1 0.00 0.00 1.56; C2 1.58 0.91 1.84; O3 1.82 1.05 2.96; Ru(s) 0.53 -1.15 -0.02; Ru(s) -0.73 1.03 -0.02; Ru(s) 1.90 1.10 -0.14; O(l) 0.55 -2.71 1.20; O(l) -2.08 1.84 1.20; O(l) 4.50 -0.40 1.22"}}, "notes": ["CO2* is bound differently on the clean face (O to 1 Ru (×2); C to 3 Ru), so the two faces' values are of unlike states."], "run_times": ["a search for a fragment's layers with the learned potential PET-MAD (82 atoms): 707 s on 16 vCPUs (AMD EPYC).", "anneals by molecular dynamics, and relaxations with a learned potential, and not DFT (76 atoms): 113 s on one shared H100.", "relaxations with a learned potential, and not DFT (76 atoms): 1 s on one shared H100.", "rev-vdW-DF2 relaxation of a slab in our DFT code, 4 runs (76 atoms): 34 to 38 s each on 16 vCPUs (AMD EPYC).", "rev-vdW-DF2 single point on a slab in our DFT code, with a search for lower electronic states, 3 runs (76 to 79 atoms): 17 to 331 s each on 16 vCPUs (AMD EPYC).", "a search for a fragment's poses with the learned potential PET-MAD (67 atoms): 136 s on 16 vCPUs (AMD EPYC).", "a search for a step's saddles with the learned potential PET-MAD, 2 runs (67 to 79 atoms): 309 to 500 s each on 16 vCPUs (AMD EPYC).", "a search for a fragment's poses among spectators with the learned potential PET-MAD (79 atoms): 212 s on 16 vCPUs (AMD EPYC).", "rev-vdW-DF2 search for a saddle and its ends in our DFT code, with the learned potential PET-MAD choosing the steps (79 atoms): 648 s on 16 vCPUs (Intel Xeon).", "r²SCAN+rVV10 single point on a slab in our DFT code, with a search for lower electronic states, 2 runs (76 to 79 atoms): 132 to 155 s each on 16 vCPUs (AMD EPYC).", "optB88-vdW single point on a slab in our DFT code, with a search for lower electronic states, 2 runs (76 to 79 atoms): 44 to 75 s each on 16 vCPUs (AMD EPYC, Intel Xeon).", "RPBE single point on a slab in our DFT code, with a search for lower electronic states, 2 runs (76 to 79 atoms): 33 to 154 s each on 16 vCPUs (AMD EPYC, Intel Xeon).", "rev-vdW-DF2 force constants of an adsorbate by finite differences in our DFT code (79 atoms): 331 s on 16 vCPUs (AMD EPYC)."]}